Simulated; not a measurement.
{"formula": "KAg2PSeS3", "space_group": "Cm", "property": "band gap under pressure", "method": {"name": "r²SCAN, from cells of slightly less and more volume with the shape and atoms relaxed, at 0 K", "program": "dft", "known_error": "In our tests of r²SCAN on nine mostly stiff crystals without moments, the gap's dE/d ln V was on average 1.0 eV from the measured one and its dE/dP 7 meV per GPa, though a soft crystal's error per GPa can be many times that."}, "notes": ["The remaining notes are on the crystal's structure and ground state.", "r²SCAN puts Cu's and Ag's filled d levels too high, so such a compound's gap is typically 0.6 to 1.1 eV too narrow, and can close."], "values": {"gap_slope_with_pressure_meV_per_GPa": -44.0, "gap_slope_with_log_volume_eV": 1.56, "least_direct_gap_slope_with_log_volume_eV": 5.42, "hydrostatic_bulk_modulus_GPa": 35.5}, "structure": {"cell": {"a": 8.344, "b": 9.455, "c": 6.259, "beta": 130.37}, "sites": [["K", "2a", 0, 0, 0], ["Ag", "4b", -0.003, 0.2559, 0.4789], ["P", "2a", 0.4802, 0, 0.9673], ["Se", "2a", 0.8163, 0, 0.3566], ["S", "2a", 0.452, 0, 0.6159], ["S", "4b", 0.345, 0.1804, 0.9708]], "relaxed_in": "r²SCAN", "starting_structure": "a calculated one from the Open Quantum Materials Database"}, "ground_state": {"method": "r²SCAN", "program": "dft", "energy_above_hull_meV_per_atom": 4, "band_gap_eV": 1.38, "magnetic_order": "none"}, "notes_on_the_results": {"notes": ["With 2% less and more volume (steps of 0.02 in ln V), and the shape and atoms relaxed, the pressure changes by +0.74 and −0.68 GPa, which is a bulk modulus of 35.5 GPa. Each 1% of volume changes a by 0.87%, b by 0.08% and c by 0.40%, and the angles too.", "The r²SCAN gap changes by −32 meV when squeezed and by +31 meV when stretched, so dE/d ln V is 1.56 eV and dE/dP is −44.0 meV per GPa.", "The least direct gap changes by −108 meV when squeezed and by +108 meV when stretched, so its dE/d ln V is 5.42 eV and its dE/dP is −152.6 meV per GPa."]}, "run_times": {"this_property": ["r²SCAN relaxation in a fixed cell, 7 runs (8 atoms, 192 k-points): from 9 s (4 steps) to 81 s (6 steps) on 16 vCPUs, summing to 4.1 min.", "r²SCAN single point with band energies, 3 runs (8 atoms, 60 k-points, bands at 70 k-points): 24 to 31 s each on 4 vCPUs (Intel Xeon), summing to 86 s.", "Together these used 71 vCPU-minutes."]}}